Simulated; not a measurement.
{"formula": "BaNb2O6", "space_group": "C222_1", "property": "Seebeck coefficient against doping and temperature", "of": {"carriers": "electrons"}, "method": {"name": "Boltzmann equation at a constant relaxation time, on HSE06's bands with spin–orbit coupling, as our own script fitted them to its levels and r²SCAN's", "program": "The DFT code and BoltzTraP2 26.3.1", "known_error": "In our only tests with gaps over 1 eV in r²SCAN, on three oxides and TiCoSb, whose gaps reach 2.2 eV, it fell short of all 14 measured coefficients, typically by a third. Our checks add no k-points between the lines that a note describes, so a value can occasionally be off by several times what they show, above all where many bands cross near an edge, as in a supercell."}, "notes": ["Each mass is that of one parabolic band with as many electrons and the same conductivity or Seebeck coefficient.", "While one sign of carrier conducts, the coefficient depends on how the relaxation time changes with energy, and not on its length. The second set of values has scattering in proportion to the density of states, which in doped crystals missed measurements by more, nearly always falling short, and sometimes had the wrong sign.", "The highest power factor is sought among the dopings of 10¹⁷ to 10²¹ per cm³ that give the coefficient the carriers' own sign, and leave the Fermi level within 0.5 eV of the gap.", "Doping only moves the Fermi level in the static crystal's bands, which is crude at 10²¹ per cm³. Phonon drag and polarons are left out, and whether the crystal can be so doped or so heated isn't calculated.", "The remaining notes are on the crystal's structure and ground state.", "A real form can lie above another if it is made at high pressure or temperature. DFT can also misrank two forms, as r²SCAN puts rutile above anatase, and hcp Co above bcc.", "In a wide-gap oxide of Ti, V, Nb, Ta, Mo or W, the gap in r²SCAN is typically 0 to 15% below the measured edge of absorption, by our tests."], "caution": "Some of these results are doubtful; see the notes after them.", "values": {"net_doping_per_cm3": [1e+18, 1e+19, 1e+20, 1e+21], "seebeck_coefficient_microvolt_per_K": {"300 K": [-688, -489, -292, -101], "600 K": [-741, -543, -344, -144], "900 K": [-770, -571, -372, -172]}, "seebeck_coefficient_with_scattering_by_density_of_states_microvolt_per_K": {"300 K": [-660, -462, -272, -108], "600 K": [-735, -537, -339, -141], "900 K": [-759, -561, -362, -160]}, "seebeck_coefficient_by_axis_microvolt_per_K": {"a": {"300 K": [-694, -496, -298, -105], "600 K": [-744, -546, -347, -144], "900 K": [-768, -570, -371, -169]}, "b": {"300 K": [-635, -436, -238, -44], "600 K": [-704, -505, -308, -129], "900 K": [-776, -577, -381, -206]}, "c": {"300 K": [-656, -457, -261, -69], "600 K": [-726, -528, -330, -147], "900 K": [-790, -592, -394, -212]}}, "conductivity_over_relaxation_time_1e18_per_ohm_m_s": {"300 K": [0.02, 0.2, 2.0, 19], "600 K": [0.018, 0.18, 1.8, 17], "900 K": [0.016, 0.16, 1.6, 15]}, "conductivity_over_relaxation_time_by_axis_1e18_per_ohm_m_s": {"a": {"300 K": [0.053, 0.53, 5.2, 51], "600 K": [0.049, 0.49, 4.9, 46], "900 K": [0.044, 0.44, 4.3, 41]}, "b": {"300 K": [0.0039, 0.039, 0.37, 2.1], "600 K": [0.0024, 0.024, 0.23, 1.7], "900 K": [0.0019, 0.019, 0.19, 1.7]}, "c": {"300 K": [0.0041, 0.04, 0.39, 2.8], "600 K": [0.0029, 0.029, 0.28, 2.4], "900 K": [0.0026, 0.026, 0.26, 2.4]}}, "fermi_level_above_the_conduction_band_bottom_eV": {"300 K": [-0.14, -0.08, -0.02, 0.07], "600 K": [-0.33, -0.22, -0.09, 0.05], "900 K": [-0.54, -0.37, -0.18, 0.02]}, "conductivity_mass_in_electron_masses": {"300 K": [1.4, 1.4, 1.4, 1.5], "600 K": [1.6, 1.6, 1.6, 1.7], "900 K": [1.8, 1.8, 1.8, 1.9]}, "seebeck_mass_in_electron_masses": {"300 K": [4.5, 4.5, 4.4, 3.6], "600 K": [3.4, 3.4, 3.4, 2.9], "900 K": [2.8, 2.8, 2.8, 2.5]}, "highest_power_factor_over_relaxation_time_1e10_W_per_m_K2_s": {"300 K": 24, "600 K": 37, "900 K": 45}, "doping_at_that_power_factor_per_cm3": {"300 K": 4e+20, "600 K": 6e+20, "900 K": 9e+20}, "seebeck_coefficient_at_that_power_factor_microvolt_per_K": {"300 K": -170, "600 K": -184, "900 K": -186}, "gap_of_these_bands_eV": 4.44}, "structure": {"cell": {"a": 7.821, "b": 12.28, "c": 10.34}, "sites": [["Ba", "4b", 0, 0.0735, 0.25], ["Ba", "4b", 0, 0.6304, 0.25], ["Nb", "8c", 0.2284, 0.3617, 0.0722], ["Nb", "8c", 0.2318, 0.1431, 0.9228], ["O", "4a", 0.1979, 0, 0], ["O", "4a", 0.8089, 0, 0], ["O", "8c", -0.0003, 0.3799, 0.4649], ["O", "8c", -0.0021, 0.1589, 0.6146], ["O", "8c", 0.2197, 0.201, 0.3914], ["O", "8c", 0.2147, 0.4189, 0.25], ["O", "8c", 0.2191, 0.2035, 0.1078]], "relaxed_in": "r²SCAN", "starting_structure": "a measured one from the Crystallography Open Database"}, "ground_state": {"method": "r²SCAN", "program": "dft", "energy_above_hull_meV_per_atom": 7, "magnetic_order": "none"}, "notes_on_the_results": {"notes": ["The bands are r²SCAN's, corrected by a fit to HSE06's own levels at 36 k-points. Near the edges the fit misses a point that is left out of it by about 2 meV, on average.", "The bands have a gap of 4.44 eV, against a gap of 3.43 eV in r²SCAN with spin–orbit coupling.", "Within 0.3 eV of their bottom, the conduction bands have minima at the zone-boundary point k = (0, 0, 0.5) (one valley), at the zone-boundary point k = (0, 1, 0.5) (one valley, shared by 2 bands, 0.01 eV higher), at the zone-boundary point k = (0, 0, 0.5) (one valley, 0.02 eV higher) and at the zone-boundary point k = (0, 1, 0) (one valley, in one spin–orbit branch, 0.12 eV higher). Here k is in the reciprocal axes of the conventional cell. Valleys with a barrier of under 15 meV between them count as one. Where the coupling parts the spins, a valley that is named for a point may lie beside it. Where two bands cross, the interpolation can make the crossing look like a valley.", "The sums count the calculated bands' states within 1.2 eV of the band edges, with BoltzTraP2's limit on the Fermi function's argument (fd._FD_XMAX) set to 60. For the second set, our script finds the mean squared velocity at each energy in bins of 0.005 meV, on up to eight randomly shifted k-meshes.", "BoltzTraP2 interpolated the bands from 446 k-points that symmetry leaves distinct, and misses further points near the edges by about 1 meV. The crystal's lattice planes lie up to 10.3 Å apart, so each k-point near a band edge was put on a line of 12 across the zone, at right angles to those planes. As a check, the sums were repeated with lines of half as many, and with a Fourier series that is smoother from one line to the next, each time with other random shifts. That changes the given tables of Seebeck coefficients and conductivities by 2% or less, with a coefficient's size taken as at least 86 μV/K and at most 500.", "The values without an axis are for grains of all orientations side by side. It can conduct under 5% as well along b as it does at best, so the coefficient there is of little use.", "The remaining notes are on the crystal's structure and ground state.", "The crystal lies 7 meV per atom above another structure of this formula, a measured one (COD 1534920) in space group P2_1/c."]}, "run_times": {"this_property": ["r²SCAN+SOC single point with band energies, 9 runs (36 atoms, 24 k-points): from 42 s (bands at 6 k-points) to 2.4 min (bands at 47 k-points) on 16 vCPUs (AMD EPYC), summing to 15 min.", "Gaussian-process model of a hybrid's correction to the bands, 3 runs: 3 to 4 s each on 4 vCPUs (Intel Xeon), summing to 10 s.", "HSE06+SOC single point with band energies, 5 runs (36 atoms, 12 k-points, bands at 6 k-points, light settings): 2.3 to 4.8 min each on 32 vCPUs (AMD EPYC), summing to 21 min.", "r²SCAN+SOC single point with band energies, 4 runs (36 atoms, 24 k-points): from 2.0 min to 5.5 min (both of those: bands at 43 k-points) on 16 vCPUs (Intel Xeon), summing to 14 min.", "BoltzTraP2, band interpolation and Boltzmann transport, 3 runs (36 atoms, 68 bands): from 2.3 min (446 irreducible k-points) to 2.5 min (336 irreducible k-points) on 4 vCPUs (AMD EPYC), summing to 7.3 min.", "BoltzTraP2, band interpolation and search for valleys (36 atoms, 68 bands, 281 irreducible k-points): 8 s on 4 vCPUs (AMD EPYC).", "Together these used 19 vCPU-hours."]}}